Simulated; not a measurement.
{"property": "capture of carriers at a defect's level", "host": "monoclinic ZrO₂", "formula": "ZrO2", "space_group": "P2_1/c", "defect": "Ru on a site of Zr", "symbol": "Ru_Zr", "level": "(-1/-2)", "series": ["Capture at the levels of Ru_Zr in monoclinic ZrO₂", "Capture at the (-1/-2) level of Ru_Zr in monoclinic ZrO₂, alone and with a neighbouring defect", "Capture at the (-1/-2) level of defects on a site of Zr in monoclinic ZrO₂", "Capture at the (-1/-2) level of Ru on a cation's site, in several hosts"], "method": "Every value is calculated by DFT, and not measured, in our plane-wave PAW DFT code. Each is under its method's name: the screened hybrid HSE06; DD-r²SCAN, which is r²SCAN with a share of 1/ε∞ = 0.206 of unscreened exact exchange; the middle-range hybrid HISS; or plain r²SCAN, whose gap is too narrow. The cell has 144 sites, on r²SCAN's lattice, with one mean-value k-point and smooth cutoffs centred on 510 eV (HSE06 and HISS) and 540 eV (DD-r²SCAN and r²SCAN). Each charge's start came from a search of many sites, shapes and spins in r²SCAN and HSE06. HSE06 relaxed those starts. To find two states that a downhill path joins, one charge's structure is then given the other charge and relaxed. Each method relaxed both states at those spins, and followed each along the line through the minima, with closed shells kept unpolarised. Lower electronic states were searched for at both minima's structures, and not at the other points. The points take a looser SCF tolerance than the default, which moved a test's energy by under 0.2 meV. Where the carrier leaves its orbital on the defect, the difference of the two curves is extended as a straight line. Levels have Kumagai and Oba's correction (Phys. Rev. B 89, 195205), and count from that method's own band edges. The ions beyond the cell are added, as a second vibration that a point charge displaces, to the relaxation energies, Huang–Rhys factors, light, barriers and cross-sections. Cross-sections follow Alkauskas, Yan and Van de Walle (Phys. Rev. B 90, 075202), on each method's anharmonic curves. All take HSE06's electron–phonon coupling with the bands within 26 meV of the edge, uncorrected for the cell's charge, and a point charge's Sommerfeld factor at HSE06's harmonic mean mass. That analysis is by our own code. There is no spin–orbit coupling, dispersion term, vibrational entropy or narrowing of the gap by vibrations.", "lab_check": {"result": "This kind missed most of the marks that were set before it was compared with measurements. Only its levels passed. The figures are HSE06's, mostly for Si, Ge and GaN, and no gate oxide or silicon nitride was checked.", "levels": "Passed in HSE06 and DD-r²SCAN, and missed in the other two. 55 of 57 were found, and missed by 0.13 eV on average (10% of the gap), and by up to 0.67. DD-r²SCAN's missed by 0.13, HISS's by 0.18 and r²SCAN's by 0.28. Differences within a host missed by 0.14 eV, which is 90% of their mean size, though those over 0.2 eV had the right sign in 93% of pairs. The only three in oxides (Ga₂O₃ and ZnO) were all about 0.4 eV too shallow (34 to 71% of their depth). HSE06's gaps of GaN and AlN are 8% too narrow, and the other hybrids' 5 to 16% too wide. Oxides' gaps may be further off.", "relaxation_energies": "Missed. 20 were too large by 0.17 eV on average (53% of the measured mean), as an offset and not a factor, and the other hybrids' were larger still. In GaN about 0.07 eV of that comes from how the measured ones are defined. Changes within a host were good to 28%, and those over 0.1 eV had the right sign in 96% of pairs. Ten phonon energies were 37% too low, largely as they leave out the ions beyond the cell.", "light": "Missed. All 16 energies were too low, by 0.45 eV on average (17%; DD-r²SCAN's missed by 12% and HISS's by 11%) and by up to 1.3 in ZnO, though changes over 0.2 eV within a host all had the right sign. Ten widths in GaN were within 11% on average, but their order was unreliable.", "cross_sections": "Missed badly. 30 of 44 got a value. The 16 that release under three times their relaxation energy were off by a median factor of 10, and by up to 10⁵. The other 14 were off by a median factor of about 6,000, and by up to 10¹⁰ or more, nearly all too low, as were all 7 at attractive centres.", "barriers": "Missed. The cross-sections' own had a value for only 11, which missed by 0.02 eV on average, or as much as their size. Of the 16 classical barriers on the curves, 8 were under 0.1 eV, and the rest were 0.12 to 2.3 eV. So a high barrier or a small cross-section here doesn't show that the real capture is slow."}, "known_error": "A random sample, of 69 levels of 25 defects, was repeated in HSE06 in a cell about twice as large, at one k-point. In gaps over 2 eV the levels moved by 0.3% of the gap on average, the relaxation energies by 1.5% of their mean and the barriers by 5% of theirs. In narrower gaps those were 1.3%, 7% and 27%, the last mostly in a few cases. Cross-sections typically moved under twofold, but at worst by over 10⁵ (in Ge). By the later, fuller set of those repeats, about one in nine distances between the minima, and one in seven Huang–Rhys factors, moved by 10% or more. Searching 26 crossings in all coordinates changed their barriers by about 20% of their mean, and lowered 5 by over 0.1 eV. In a small cell, VASP's HSE06 repeated 172 sums of the two relaxation energies to 0.3% of their mean in the wider gaps, and to 0.5% in the narrower. In one more it ended in another electronic state, and was 55% higher. A barrier that rests on an extended curve is rough. Searching 47 defects again, with three times the random moves, found a state that was over 0.1 eV lower at 5 of their 154 stable charges (3%), all in oxides.", "definitions": "Q is the mass-weighted distance along the straight line from the higher charge's minimum (x = 0) to the lower's (x = 1). A charge's relaxation energy is its energy at the other's structure above its own minimum. Its phonon energy is from the cell's curvature along Q about that minimum, and its Huang–Rhys factor counts the phonons in its relaxation. A barrier on the curves is the least classical energy at which the two states meet, with the carrier at its band's edge. Tunnelling or a crossing off the line can make a real activation energy far lower, and a repulsive centre's field adds to it. Marcus's is (released − λ)²/4λ, for the mean relaxation energy λ, where the two are within twofold. A capture is inverted if it releases more than the final charge's relaxation energy. Light's energies are vertical ones, between the level and that band's edge. They're given where they lie in the gap and both charges keep the carrier on the defect, and don't show that it glows. A width is at half height, for a Gaussian. It takes one vibration along the line for all those in the cell, and so is narrower than they would give wherever soft and stiff ones both take part. A cross-section is for direct capture by many phonons alone, into one final structure, and is the coefficient over √(3kT/m), with the density-of-states mass. It leaves out capture through excited or hydrogen-like states, other vibrations, Auger capture and light, so a real one can be far larger. The carrier is taken to be in its band, though many oxides trap holes by themselves. A host's atom between the sites, with an empty site beside it, has sometimes just swung aside by about 1 Å, with its bonds whole. A small v is a vacancy.", "notes_with_values_in_HSE06_unless_they_name_another_method": ["In this host HSE06 traps a hole with no defect, about 0.18 eV from its band's edge. So a defect binds one only by as much as its level is deeper than that."], "band_gap_eV": {"HSE06": 5.29, "DD-r²SCAN": 6.01, "HISS": 6.14, "r²SCAN": 4.15}, "level_above_valence_band_eV": {"HSE06": 4.0, "DD-r²SCAN": 4.43, "HISS": 4.6, "r²SCAN": 3.31}, "distance_between_the_minima_u½Å": {"HSE06": 1.92, "DD-r²SCAN": 1.82, "HISS": 1.65, "r²SCAN": 2.19}, "longest_move_of_an_atom_Å": {"HSE06": 0.15, "DD-r²SCAN": 0.15, "HISS": 0.13, "r²SCAN": 0.17}, "part_of_each_relaxation_energy_from_ions_beyond_the_cell_eV": 0.27, "states": [{"charge": -1, "net_spin_μB": 1, "structure_in_HSE06": "One Ru lies on a 7-fold site of Zr, with 6 O at 1.99 to 2.23 Å.", "relaxation_energy_eV": {"HSE06": 0.94, "DD-r²SCAN": 0.95, "HISS": 0.99, "r²SCAN": 0.89}, "phonon_energy_meV": {"HSE06": 40, "DD-r²SCAN": 43, "HISS": 48, "r²SCAN": 34}, "Huang_Rhys_factor": {"HSE06": 20.0, "DD-r²SCAN": 19.0, "HISS": 18.0, "r²SCAN": 21.0}}, {"charge": -2, "net_spin_μB": 0, "structure_in_HSE06": "One Ru lies 0.35 Å from a 7-fold site of Zr, with 6 O at 2.04 to 2.36 Å.", "relaxation_energy_eV": {"HSE06": 0.86, "DD-r²SCAN": 0.87, "HISS": 0.94, "r²SCAN": 0.77}, "phonon_energy_meV": {"HSE06": 36, "DD-r²SCAN": 39, "HISS": 45, "r²SCAN": 30}, "Huang_Rhys_factor": {"HSE06": 19.0, "DD-r²SCAN": 19.0, "HISS": 18.0, "r²SCAN": 20.0}}], "electron_capture": {"reaction": "Ru_Zr(-1) + e⁻ → Ru_Zr(-2)", "centre": "repulsive", "energy_released_eV": {"HSE06": 1.29, "DD-r²SCAN": 1.58, "HISS": 1.54, "r²SCAN": 0.84}, "barrier_on_the_curves_eV": {"HSE06": 0.06, "r²SCAN": 0.0}, "Marcus's_barrier_eV": {"HSE06": 0.04, "DD-r²SCAN": 0.12, "HISS": 0.09, "r²SCAN": 0.0}, "emitted_light_eV": {"HSE06": 0.43, "DD-r²SCAN": 0.7, "HISS": 0.6, "r²SCAN": 0.07}, "its_width_at_0_K_eV": {"DD-r²SCAN": 0.5}, "absorbed_light_that_frees_the_carrier_eV": {"HSE06": 2.23, "DD-r²SCAN": 2.52, "HISS": 2.53, "r²SCAN": 1.73}, "doubts_on_the_cross_section": "With the coupling at Ru_Zr(-1) instead, HSE06 gives 6.8e-19 cm².", "direct_multiphonon_cross_section_at_300_K_cm²": {"HSE06": 1.4e-20, "DD-r²SCAN": 1.6e-21, "HISS": 4.1e-21, "r²SCAN": 7.6e-20}, "its_range_among_the_hybrids_in_decades": 0.9, "in_HSE06": {"coupling_eV_per_u½Å": 0.0005, "coupling_taken_at": "Ru_Zr(-2)", "Sommerfeld_factor_at_300_K": 0.012, "coefficient_at_300_K_cm³_per_s": 9.2e-14, "cross_section_cm²": {"150 K": 3e-21, "450 K": 3e-20}, "its_activation_energy_near_300_K_eV": 0.05}}, "hole_capture": {"reaction": "Ru_Zr(-2) + h⁺ → Ru_Zr(-1)", "centre": "attractive", "energy_released_eV": {"HSE06": 4.0, "DD-r²SCAN": 4.43, "HISS": 4.6, "r²SCAN": 3.31}, "barrier_rests_on_an_extended_curve_in": "HSE06, DD-r²SCAN, HISS and r²SCAN", "barrier_on_the_curves_eV": {"HSE06": "over 2.5", "DD-r²SCAN": "over 2.5", "HISS": "over 2.5"}, "Marcus's_barrier_eV": {"HSE06": "over 2.5", "DD-r²SCAN": "over 2.5", "HISS": "over 2.5", "r²SCAN": 1.86}, "emitted_light_eV": {"HSE06": 3.06, "DD-r²SCAN": 3.49, "HISS": 3.61, "r²SCAN": 2.42}, "its_width_at_0_K_eV": {"HSE06": 0.52, "DD-r²SCAN": 0.53, "HISS": 0.56, "r²SCAN": 0.49}, "absorbed_light_that_frees_the_carrier_eV": {"HSE06": 4.86, "DD-r²SCAN": 5.31, "HISS": 5.53, "r²SCAN": 4.08}, "doubts_on_the_cross_section": "In HSE06 the capture releases over three times its relaxation energy, where one vibration gives far too little, and other routes usually take over. An attractive centre often captures much faster through its hydrogen-like states.", "direct_multiphonon_cross_section_at_300_K_cm²": {"HSE06": "under 1e-24", "DD-r²SCAN": "under 1e-24", "HISS": "under 1e-24", "r²SCAN": "under 1e-24"}, "in_HSE06": {"coupling_eV_per_u½Å": 0.0074, "coupling_taken_at": "Ru_Zr(-1)", "Sommerfeld_factor_at_300_K": 26.0}}, "agreement_between_methods": {"the_level_lies": {"in the gap's upper half": "HSE06, DD-r²SCAN, HISS and r²SCAN"}, "the_lower_barrier_on_the_curves_is": {"the electron's": "HSE06, DD-r²SCAN, HISS and r²SCAN"}, "the_electron's_capture_is": {"inverted": "HSE06, DD-r²SCAN, HISS and r²SCAN"}, "the_hole's_capture_is": {"inverted": "HSE06, DD-r²SCAN, HISS and r²SCAN"}, "range_of_λ_among_the_hybrids_as_percent_of_its_mean": 7}, "atoms_in_HSE06": {"orbital_that_takes_the_carrier": "By Löwdin's projections at x = 0.5 and one k-point, which can make like atoms differ, it has 83% on Ru1 (mostly d), and 0% on the half of the atoms that is furthest from the defect.", "bonds_and_near_distances_that_change_most_Å_from_-1_to_-2": ["O6–Ru1 2.230 → 2.362", "O5–Ru1 2.159 → 2.241", "O8–Zr1 2.148 → 2.222", "O9–Zr1 2.159 → 2.223", "O3–Ru1 2.111 → 2.166", "Zr2–O1 2.018 → 1.966"], "columns": "atom | place at x = 0, in Å from the defect's middle | move to x = 1, in Å | moments at x = 0 and 1, in μB | Bader charges likewise", "nearest_atoms": ["Ru1 | 0.00 0.00 0.00 | -0.03 0.01 -0.10 | 0.85 0.00 | 1.61 1.20", "O1 | -1.69 1.04 -0.10 | -0.08 0.02 0.04 | 0.03 0.00 | -1.24 -1.25", "O2 | -0.74 -0.79 -1.68 | -0.01 -0.05 -0.14 | 0.02 0.00 | -1.23 -1.25", "O3 | -1.10 -1.54 0.94 | 0.00 -0.04 -0.02 | 0.00 0.00 | -1.26 -1.27", "O4 | 1.13 1.48 -1.02 | 0.03 0.05 -0.03 | 0.00 0.00 | -1.31 -1.33", "O5 | 1.63 -1.19 -0.77 | 0.07 -0.04 -0.03 | 0.02 0.00 | -1.33 -1.35", "O6 | 0.73 1.34 1.63 | 0.02 0.03 0.04 | 0.01 0.00 | -1.33 -1.34", "O7 | 1.32 -1.27 2.00 | 0.04 -0.05 0.07 | 0.04 0.00 | -1.35 -1.34", "Zr1 | -2.45 0.36 -1.98 | 0.07 0.01 0.04 | 0.01 0.00 | 2.73 2.71", "Zr2 | -2.85 2.52 0.65 | -0.02 0.01 0.01 | 0.01 0.00 | 2.71 2.69", "O8 | -4.01 1.48 -1.01 | -0.06 0.01 0.01 | 0.00 0.00 | -1.39 -1.40", "O9 | -3.11 -1.15 -3.38 | -0.01 -0.01 -0.01 | 0.00 0.00 | -1.39 -1.39"]}, "curves_in_HSE06": {"columns": "x | Q in u½Å | the cell's energy in eV above its own minimum, of Ru_Zr(-1) | of Ru_Zr(-2). Brackets mark a point that the curve leaves out, as one charge's electrons are changing their state there or before it, and a dash one that wasn't obtained.", "points": ["-1.83 | -3.51 | 2.608 | (4.745)", "-1.36 | -2.61 | 1.408 | 3.328", "-0.90 | -1.73 | 0.608 | 2.149", "-0.45 | -0.86 | 0.146 | 1.233", "0.00 | 0.00 | 0.000 | 0.585", "0.25 | 0.48 | 0.044 | 0.329", "0.50 | 0.96 | 0.174 | 0.146", "0.75 | 1.44 | 0.385 | 0.036", "1.00 | 1.92 | 0.673 | 0.000", "1.49 | 2.86 | 1.437 | 0.140", "2.01 | 3.86 | (2.517) | 0.601", "2.55 | 4.89 | – | 1.401", "3.10 | 5.96 | – | 2.601"]}, "host_crystal": {"primitive_cell_Å": ["5.1534 0.0000 -0.0098", "0.0000 5.2249 0.0000", "-0.8617 0.0000 5.2606"], "supercell_matrix": [[-1, -2, -1], [1, -2, 1], [-2, 1, 1]], "nearest_image_Å": 12.5, "means_over_directions_in_r²SCAN": {"optical_permittivity": 4.86, "static_permittivity": 20.1, "mean_longitudinal_optical_phonon_meV": 87}, "masses_of_one_band_and_valley_in_HSE06": {"electron": {"density_of_states": 3.1, "harmonic_mean": 1.4}, "hole": {"density_of_states": 3.3, "harmonic_mean": 2.6}}}, "run_times": ["HSE06 relaxation and search for lower electronic states in our DFT code, 3 runs (144 atoms): 44 to 47 s each on one H200.", "HSE06 in our DFT code: both charges' relaxations, the points of both curves, and the searches for lower electronic states (144 atoms): 236 s on one H200.", "HSE06 relaxation of the perfect supercell, and band edges in the primitive cell, in our DFT code (144 atoms): 16 s on one H200.", "HSE06 electron–phonon couplings with the band edges in our DFT code (144 atoms): 141 s on one H200.", "DD-r²SCAN in our DFT code: both charges' relaxations, the points of both curves, and the searches for lower electronic states (144 atoms): 349 s on one H200.", "DD-r²SCAN relaxation of the perfect supercell, and band edges in the primitive cell, in our DFT code (144 atoms): 24 s on one H200.", "HISS in our DFT code: both charges' relaxations, the points of both curves, and the searches for lower electronic states (144 atoms): 336 s on one H200.", "HISS relaxation of the perfect supercell, and band edges in the primitive cell, in our DFT code (144 atoms): 33 s on one H200.", "r²SCAN in our DFT code: both charges' relaxations, the points of both curves, and the searches for lower electronic states (144 atoms): 1,447 s on 32 vCPUs (Intel Xeon).", "r²SCAN relaxation of the perfect supercell, and band edges in the primitive cell, in our DFT code (144 atoms): 12 s on 32 vCPUs (AMD EPYC)."]}